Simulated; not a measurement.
{"formula": "CaTaF7", "space_group": "P2_1/m", "property": "band gap under pressure", "method": {"name": "r²SCAN, from cells of slightly less and more volume with the shape and atoms relaxed, at 0 K", "program": "dft", "known_error": "In our tests of r²SCAN on nine mostly stiff crystals without moments, the gap's dE/d ln V was on average 1.0 eV from the measured one and its dE/dP 7 meV per GPa, though a soft crystal's error per GPa can be many times that."}, "notes": ["The slopes leave out spin–orbit coupling, which can change them.", "The remaining notes are on the crystal's structure and ground state.", "The gap of a halide in r²SCAN is typically 25 to 35% too narrow, by our tests."], "caution": "Some of these results are doubtful; see the notes after them.", "values": {"gap_slope_with_pressure_meV_per_GPa": -1.6, "gap_slope_with_log_volume_eV": 0.11, "least_direct_gap_slope_with_log_volume_eV": -0.32, "hydrostatic_bulk_modulus_GPa": 64.7}, "structure": {"cell": {"a": 4.758, "b": 7.04, "c": 6.505, "beta": 94.57}, "sites": [["Ca", "2e", 0.028, 0.25, 0.3208], ["Ta", "2e", 0.4762, 0.25, 0.7805], ["F", "2e", 0.1734, 0.25, 0.9576], ["F", "2e", 0.6041, 0.25, 0.4982], ["F", "2e", 0.6684, 0.25, 0.0602], ["F", "4f", 0.1942, 0.0753, 0.6316], ["F", "4f", 0.3125, 0.5184, 0.2159]], "relaxed_in": "r²SCAN", "starting_structure": "a guess, made by putting other elements into another crystal's structure, and relaxing or resizing it with learned potentials"}, "ground_state": {"method": "r²SCAN", "program": "dft", "energy_above_hull_meV_per_atom": 14, "band_gap_eV": 6.19, "band_gap_with_spin_orbit_eV": 6.16, "magnetic_order": "none"}, "notes_on_the_results": {"notes": ["With 2% less and more volume (steps of 0.02 in ln V), and the shape and atoms relaxed, the pressure changes by +1.39 and −1.19 GPa, which is a bulk modulus of 64.7 GPa. Each 1% of volume changes a by 0.33%, b by 0.40% and c by 0.28%, and the angles too.", "The r²SCAN gap changes by −2 meV when squeezed and by +2 meV when stretched, so dE/d ln V is 0.11 eV and dE/dP is −1.6 meV per GPa.", "The least direct gap changes by +5 meV when squeezed and by −8 meV when stretched, so its dE/d ln V is −0.32 eV and its dE/dP is 5.0 meV per GPa.", "A slope of under 1 eV in the volume is within the method's error, so even its sign is unsure.", "The remaining notes are on the crystal's structure and ground state.", "The crystal lies 14 meV per atom above another structure of this formula, one from the Materials Project in space group P2_1/c."]}, "run_times": {"this_property": ["r²SCAN relaxation in a fixed cell, 9 runs (18 atoms, 200 k-points): from 13 s (3 steps) to 23 s (6 steps) on 16 vCPUs (AMD EPYC), summing to 2.8 min.", "r²SCAN single point with band energies, 3 runs (18 atoms, bands at 70 k-points): from 9 s to 10 s (both of those: 48 k-points) on 16 vCPUs (AMD EPYC), summing to 28 s.", "Together these used 52 vCPU-minutes."]}}